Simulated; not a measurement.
{"formula": "CaHoCuSe3", "space_group": "Cmcm", "property": "band gap", "method": {"name": "HSE06, without phonons or spin–orbit coupling", "program": "our DFT code", "known_error": "In our tests on 80 compounds of Cu or Ag, HSE06 missed the measured gap by 0.35 eV on average, and was usually too narrow."}, "notes": ["Real 4f levels can lie within the gap, and absorb light below it.", "Coordinates of k are in the reciprocal axes of the conventional cell.", "The remaining notes are on the crystal's structure and ground state.", "Ho is calculated as trivalent, with its 4f electrons held in the core, so their moment and levels are left out. Its PAW file is pslibrary's, regenerated with an added f projector that was set by agreement with VASP."], "values": {"band_gap_eV": 1.82, "gap_type": "indirect", "valence_top_at": "Γ", "conduction_bottom_at": "zone-boundary point k = (0, 1, 0)", "least_direct_gap_eV": 2.11, "least_direct_gap_at": "zone-boundary point k = (0, 1, 0)"}, "structure": {"cell": {"a": 3.979, "b": 13.167, "c": 10.547}, "sites": [["Ca", "4c", 0, 0.2433, 0.25], ["Ho", "4a", 0, 0, 0], ["Cu", "4c", 0, 0.5245, 0.25], ["Se", "4c", 0, 0.9128, 0.25], ["Se", "8f", 0, 0.3585, 0.5719]], "relaxed_in": "r²SCAN", "starting_structure": "a calculated one from the Alexandria database"}, "ground_state": {"method": "r²SCAN", "program": "our DFT code", "energy_above_hull_meV_per_atom": 0, "band_gap_eV": 1.31, "magnetic_order_without_4f_moments": "none"}, "run_times": {"this_property": ["Our DFT code, HSE06 single point with band energies (12 atoms, 81 k-points, bands at 4 k-points): 3.9 min on 16 vCPUs (Intel Xeon)."]}}